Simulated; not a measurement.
{"formula": "Ni3Sn", "space_group": "P6_3/mmc", "property": "core-level shift in X-ray photoemission", "of": {"line": "Sn 3d", "reference": "white tin, in space group 141"}, "method": {"name": "r²SCAN without spin–orbit coupling, with a core electron lifted to the Fermi level on one atom in a supercell of 48 atoms, and the valence electrons relaxed (ΔSCF). Our own script subtracts the reference crystal's result", "program": "VASP 6.6.1", "known_error": "In our tests on 43 lines of metals it missed the measured shifts by 0.3 eV on average, and Pd's and Pt's in intermetallics were about 0.6 too high."}, "notes": ["A positive shift is a higher binding energy than the reference's. The initial-state part is from the level's depth in the ground state, and the screening part is positive where the hole is screened less well than in the reference. Satellites, vibrations and surfaces are left out.", "The level's depth is from the crystal's own cell, and the screening part from two runs of the supercell with the same settings, with the hole and without. There the hole's atom is a species of its own, and the others may have softer PAW files.", "The reference was calculated at its measured structure."], "values": {"binding_energy_from_the_fermi_level_eV": 484.95, "binding_energy_shift_eV": 0.05, "initial_state_part_eV": -0.22, "screening_part_eV": 0.27, "counted_from": "the Fermi level", "reference_counted_from": "the Fermi level"}, "structure": {"cell": {"a": 5.245, "c": 4.207}, "sites": [["Ni", "6h", 0.8406, 0.6812, 0.25], ["Sn", "2c", "1/3", "2/3", 0.25]], "relaxed_in": "r²SCAN", "starting_structure": "a measured one from the Crystallography Open Database"}, "ground_state": {"method": "r²SCAN", "program": "our DFT code", "energy_above_hull_meV_per_atom": 8, "magnetic_order": "none"}, "run_times": {"this_property": ["VASP, r²SCAN ground state with its core levels, 2 runs: 51 s (2 atoms, 4,320 k-points) and 1.7 min (8 atoms, 1,200 k-points) on 16 vCPUs.", "VASP, r²SCAN ΔSCF core-level binding energy from a ground state and a core-hole run, 2 runs: 2.8 min (32 atoms, 3×3×3 k-mesh) and 8.0 min (48 atoms, 4×4×4 k-mesh) on 16 vCPUs (AMD EPYC).", "Together these used 3.6 vCPU-hours.", "Its runs, timed or not, include those on its reference."]}}